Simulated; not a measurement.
{"formula": "C16H32N8O4PtS4", "space_group": "P-1", "property": "relaxed structure and formation energy", "method": {"name": "r²SCAN+rVV10", "program": "dft", "known_error": "On molecular and organic crystals with hydrogen in our tests, none with a Hubbard U, it put 14 formation energies 0.1 eV per atom below their measured enthalpies, and made volumes 5% too small, on average. Its competing phases and elements may have used any of our builds. Put on one zero, their energies agreed within 0.13 meV per atom in nine of ten, but about one magnetic run in fifty ended in another state."}, "notes": ["The values with spin–orbit coupling rest on a further run, with no atom moved. All the others leave it out.", "The hull is built from a list of measured and predicted phases of these elements, in the same method. Most of those were relaxed by a learned potential and then loosely by DFT, which in a few left the potential's cell as it was.", "In our tests the cohesive energies of 22 transition metals missed by 0.4 eV per atom on average, and a compound carries its elements' errors in proportion.", "The formation energy leaves out zero-point energy, which matters with so much hydrogen, and in our tests those of compounds rich in N–H bonds lay 0.06 to 0.19 eV per atom below their measured enthalpies.", "The cohesive energy is relative to free atoms, and not to free molecules.", "An organic compound can lie far above the hull and still keep, since its bonds change only over high barriers.", "The groups are judged by their atoms' distances, and leave out bonds to metals.", "A label such as N1 counts that element's sites, in the structure's order.", "The formation energy is relative to N₂ molecules, H₂ molecules, fcc Pt, graphite, O₂ molecules and orthorhombic S₈.", "Our list of phases has no other structure of this formula, so none was compared.", "In a crystal of molecules, the gap in r²SCAN+rVV10 was typically 35 to 45% narrower than by G₀W₀ in our tests."], "structure": {"cell": {"a": 8.515, "b": 9.171, "c": 9.339, "alpha": 85.15, "beta": 67.47, "gamma": 65.72}, "sites": [["N", "2i", 0.0843, 0.8871, 0.6377], ["N", "2i", 0.1481, 0.6072, 0.8702], ["N", "2i", 0.2613, 0.0183, 0.4859], ["N", "2i", 0.4635, 0.4921, 0.8129], ["H", "2i", 0.0224, 0.1124, 0.2623], ["H", "2i", 0.0101, 0.4874, 0.8281], ["H", "2i", 0.0259, 0.7068, 0.8979], ["H", "2i", 0.0855, 0.6828, 0.5617], ["H", "2i", 0.1629, 0.7957, 0.4085], ["H", "2i", 0.1913, 0.3632, 0.8909], ["H", "2i", 0.2232, 0.2588, 0.4532], ["H", "2i", 0.2478, 0.421, 0.6985], ["H", "2i", 0.2669, 0.6253, 0.1967], ["H", "2i", 0.3117, 0.6801, 0.5048], ["H", "2i", 0.3024, 0.9458, 0.3881], ["H", "2i", 0.2995, 0.4619, 0.3156], ["H", "2i", 0.3748, 0.1534, 0.5507], ["H", "2i", 0.3825, 0.4239, 0.112], ["H", "2i", 0.4484, 0.1104, 0.3472], ["H", "2i", 0.465, 0.3797, 0.8091], ["Pt", "1a", 0, 0, 0], ["C", "2i", 0.144, 0.0029, 0.6231], ["C", "2i", 0.1503, 0.4612, 0.8194], ["C", "2i", 0.1662, 0.7549, 0.521], ["C", "2i", 0.3017, 0.6221, 0.8576], ["C", "2i", 0.3304, 0.1424, 0.4585], ["C", "2i", 0.3655, 0.0864, 0.058], ["C", "2i", 0.3619, 0.504, 0.2038], ["C", "2i", 0.4794, 0.9262, 0.0898], ["O", "2i", 0.2031, 0.1888, 0.1293], ["O", "2i", 0.4515, 0.8395, 0.2], ["S", "2i", 0.0683, 0.1366, 0.7797], ["S", "2i", 0.3019, 0.8028, 0.8943]], "relaxed_in": "r²SCAN+rVV10", "before_relaxation": {"source": "a measured one from the Crystallography Open Database", "space_group": "P-1", "cell": {"a": 8.69, "b": 9.178, "c": 9.543, "alpha": 85.11, "beta": 65.95, "gamma": 65.56}, "sites": [["N", "2i", 0.0842, 0.8879, 0.6412], ["N", "2i", 0.1533, 0.6074, 0.8694], ["N", "2i", 0.2589, 0.0194, 0.4896], ["N", "2i", 0.4638, 0.492, 0.8138], ["H", "2i", 0.0082, 0.1092, 0.2721], ["H", "2i", 0.0341, 0.4783, 0.8292], ["H", "2i", 0.0457, 0.6909, 0.9095], ["H", "2i", 0.0965, 0.6884, 0.5576], ["H", "2i", 0.1541, 0.8015, 0.4282], ["H", "2i", 0.1949, 0.3759, 0.8854], ["H", "2i", 0.2245, 0.2486, 0.4645], ["H", "2i", 0.2467, 0.4248, 0.7125], ["H", "2i", 0.2755, 0.6115, 0.1997], ["H", "2i", 0.2943, 0.6936, 0.5029], ["H", "2i", 0.2981, 0.9496, 0.4116], ["H", "2i", 0.3111, 0.463, 0.3012], ["H", "2i", 0.3659, 0.1523, 0.5416], ["H", "2i", 0.3899, 0.4313, 0.1178], ["H", "2i", 0.4293, 0.1209, 0.3601], ["H", "2i", 0.4658, 0.3991, 0.7944], ["Pt", "1a", 0, 0, 0], ["C", "2i", 0.1427, 0.0039, 0.6266], ["C", "2i", 0.1574, 0.4596, 0.8202], ["C", "2i", 0.1636, 0.7572, 0.523], ["C", "2i", 0.3035, 0.6224, 0.8569], ["C", "2i", 0.3252, 0.1455, 0.4615], ["C", "2i", 0.3642, 0.0853, 0.056], ["C", "2i", 0.3639, 0.5032, 0.2026], ["C", "2i", 0.4772, 0.9282, 0.0894], ["O", "2i", 0.2004, 0.1875, 0.1243], ["O", "2i", 0.4466, 0.843, 0.1993], ["S", "2i", 0.0652, 0.1375, 0.7829], ["S", "2i", 0.302, 0.8049, 0.8907]]}}, "values": {"formation_energy_eV_per_atom": -0.25, "energy_above_hull_meV_per_atom": 168, "cohesive_energy_eV_per_atom": 4.35, "band_gap_eV": 2.44, "gap_is_direct": false, "least_direct_gap_eV": 2.46, "density_g_per_cm3": 1.96, "volume_Å3_per_atom": 9.41, "magnetic_order": "none", "formation_energy_with_spin_orbit_eV_per_atom": -0.249, "band_gap_with_spin_orbit_eV": 2.46, "least_direct_gap_with_spin_orbit_eV": 2.49, "covalent_groups_of_non_metals_per_formula_unit": {"C3H8N2S": 4, "C4O4": 1}, "dimensions_of_bonding": 0, "is_polar": false, "nearest_neighbours_Å": {"N–H": 1.02, "H–C": 1.09, "C–O": 1.25, "N–C": 1.33, "C–S": 1.72, "Pt–S": 2.32}, "neighbours": {"N1, N2, N3 and N4": "1 H at 1.02 to 1.03 Å and 2 C at 1.33 to 1.45 Å (C–N–C 123 to 124°)", "H1, H3, H11 and H16": "1 N at 1.02 to 1.03 Å, facing 1 O at 1.79 to 1.92 Å (N–H···O 146 to 160°)", "H2, H4, H5, H6, H7, H8, H9, H10, H12, H13, H14 and H15": "1 C at 1.09 to 1.10 Å", "Pt": "4 S at 2.32 Å [PtS₄ square]", "C1 and C4": "2 N at 1.33 to 1.34 Å (119 to 120° apart) and 1 S at 1.72 to 1.73 Å", "C2, C3, C5 and C7": "3 H at 1.09 to 1.10 Å and 1 N at 1.45 Å", "C6 and C8": "1 O at 1.25 to 1.26 Å and 2 C at 1.47 Å", "O1 and O2": "1 C at 1.25 to 1.26 Å", "S1 and S2": "1 C at 1.72 to 1.73 Å and 1 Pt at 2.32 Å (C–S–Pt 106 to 111°)"}, "lowest_mixture_of_other_formulas": [{"formula": "(NH4)2S", "space_group": "Fm-3m", "share_of_atoms": 0.451, "formation_energy_eV_per_atom": -0.377, "structure_is_from": "OQMD"}, {"formula": "C", "share_of_atoms": 0.226}, {"formula": "(NH4)2CO3·H2O", "space_group": "Pnma", "share_of_atoms": 0.174, "formation_energy_eV_per_atom": -0.855, "structure_is_from": "OQMD"}, {"formula": "NH4CH2O2N", "space_group": "Ibam", "share_of_atoms": 0.113, "formation_energy_eV_per_atom": -0.731, "structure_is_from": "the Materials Project"}, {"formula": "PtS", "space_group": "P4_2/mmc", "share_of_atoms": 0.021, "formation_energy_eV_per_atom": -0.518, "structure_is_from": "the Materials Project"}, {"formula": "PtS2", "space_group": "P-3m1", "share_of_atoms": 0.015, "formation_energy_eV_per_atom": -0.444, "structure_is_from": "the Materials Project"}], "energy_above_that_mixture_meV_per_atom": 168}, "measured": ["Measured at 120 K: a = 8.690 Å, b = 9.178 Å, c = 9.543 Å, α = 85.11°, β = 65.95° and γ = 65.56° (Fisher et al., CrystEngComm, 2008; COD 7202054). The relaxed volume is 2.8% smaller. In the measured cell, the relaxed fractional coordinates put every atom but H within 0.07 Å of its measured place, and every H within 0.24 Å. A measured place of H is often rough, above all where it was found with X-rays, which hardly see H and put it too near the atom that it is bonded to."], "notes_on_the_results": {"notes": ["DFT reaches this structure both by itself and after a learned potential has taken the relaxation's first steps. No distortion of lower symmetry was looked for, except any that an order of spins or orbitals brings, so the crystal may be unstable against one.", "The strongest bonds, judged by their lengths, form separate PtC₁₂N₈H₃₂S₄ and C₄O₄ groups, and the shortest contact between those is H–O at 1.79 Å. Between atoms other than H it is N–O at 2.77 Å.", "No moments survive from a start with parallel spins.", "The band gap is indirect, from the zone-boundary point k = (0.5, 0, 0.5) to the zone-boundary point k = (0.5, 0.5, 0). The least direct gap lies at the zone-boundary point k = (0.5, 0.5, 0). Here k is in the reciprocal axes of the conventional cell."]}, "run_times": {"relaxation_and_ground_state": ["The learned potential PET-MAD, first guess at the structure, which DFT may not use (65 atoms): 30 s on 4 vCPUs (Intel Xeon).", "r²SCAN+rVV10 single point, 3 runs (65 atoms): from 10 s (12 k-points) to 22 s (18 k-points, spin-polarised) on 16 vCPUs, summing to 54 s.", "r²SCAN+rVV10 relaxation, 5 runs (65 atoms): from 12 s (3×3×3 k-mesh, 2 steps) to 48 s (18 k-points, 13 steps) on 16 vCPUs, summing to 2.2 min.", "r²SCAN+rVV10 single point with band energies, 2 runs (65 atoms, 3×3×3 k-mesh): 20 s (bands at 54 k-points) and 33 s (bands at 108 k-points) on 16 vCPUs (AMD EPYC).", "r²SCAN+rVV10+SOC single point with band energies (65 atoms, 12 k-points, bands at 13 k-points): 21 s on 16 vCPUs (AMD EPYC).", "Together these used 71 vCPU-minutes."]}}